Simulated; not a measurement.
{"formula": "LaAl2", "space_group": "Imma", "property": "orbital make-up of the electronic states", "method": {"name": "r²SCAN, with Löwdin's projections of the states", "program": "our DFT code", "known_error": "In our tests on 61 crystals, our DFT code and VASP agreed within 0.05 eV on a centre and 1 point on a share nine times in ten, but another choice of orbitals often changes a share by 10 to 60% of itself, and typically moves a centre by 0.1 eV, or by 0.3 for an early metal's d and 0.7 for a metal's p."}, "notes": ["Our DFT code projects the states on free atoms' orbitals, made orthogonal by Löwdin's method, and our own script averages over energy, so counts and shares are approximate.", "A shell's centre is the mean energy of the middle 80% of its filled states, over all its element's atoms, and its marks are the means around their 10% and 90% points. Its count includes its share of the bonds, so a formally empty shell has one too.", "Energies are from the Fermi level, and states are counted down to −12 eV, or −17 for La 5d and Al 3p. A shell may have gaps between its marks, so its centre is a mean and needn't be a level. Weight in a distant band can pull a mark far out, and the centre too.", "Densities of states are of both spins, and are converged to about 5%, except beside narrow peaks and in dips. Those at the Fermi level are averaged over about 0.1 eV, so beside a steep edge they take in its tail.", "The rest of the states lies in shells that aren't named, such as most elements' outer s, or in no orbital, as between the atoms. Most metals' empty p shells aren't projected on, so their neighbours' counts and shares take in part of that weight.", "The d shell of La is wide enough to take in part of the neighbours' states, so its weight in the filled states and at the Fermi level can be too high.", "The f shell of La is empty in the free atom, so its count is mixed in from other states, and its weight in the filled states and at the Fermi level depends much on the projection."], "caution": "The crystal's structure or ground state is in some doubt; see the notes after the results.", "values": {"filled_shells": {"La 5d": {"electrons_per_atom": 2.3, "centre_eV": -1.96, "lower_mark_eV": -5.6, "upper_mark_eV": -0.3}, "La 4f": {"electrons_per_atom": 0.1, "centre_eV": -1.53, "lower_mark_eV": -4.1, "upper_mark_eV": -0.2}, "Al 3p": {"electrons_per_atom": 2.1, "centre_eV": -2.49, "lower_mark_eV": -6.0, "upper_mark_eV": -0.8}}, "states_at_the_fermi_level_per_eV_per_atom": 0.67, "mean_states_per_eV_per_atom_in_ranges_from_the_fermi_level": {"−1.5 to 0 eV": 0.61, "−0.3 to 0 eV": 0.54, "0 to 0.3 eV": 0.57, "0 to 1.5 eV": 0.66}, "shares_at_the_fermi_level_percent": {"La 5d": 54, "Al 3p": 30, "La 4f": 4, "the rest": 12}, "states_at_the_fermi_level_per_eV_per_atom_of_its_element": {"La 5d": 1.1, "La 4f": 0.081, "Al 3p": 0.31}}, "structure": {"cell": {"a": 4.562, "b": 7.586, "c": 8.348}, "sites": [["La", "4e", 0, 0.25, 0.0541], ["Al", "8h", 0, 0.0603, 0.664]], "relaxed_in": "r²SCAN", "starting_structure": "a calculated one from the Alexandria database"}, "ground_state": {"method": "r²SCAN", "program": "our DFT code", "energy_above_hull_meV_per_atom": 56, "magnetic_order": "ferromagnetic"}, "notes_on_the_results": {"notes": ["Within 1.5 eV of the Fermi level the density of states, per eV and atom and averaged over about 0.1 eV, is highest (0.96) at the upper end of that range. Within 1.5 eV of the Fermi level it is lowest (0.45) at −0.85 eV.", "The remaining notes are on the crystal's structure and ground state.", "The crystal lies 56 meV per atom above another structure of this formula, one from the Materials Project in space group Fd-3m.", "DFT often gives a metal weak moments that the real one lacks, so this one's may not be real."]}, "run_times": {"this_property": ["Our DFT code, r²SCAN single point with density of states (6 atoms, 9×9×9 k-mesh, 16×16×16 k-mesh for the density of states, spin-polarised): 60 s on 16 vCPUs (Intel Xeon)."]}}